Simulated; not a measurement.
{"formula": "ZrTiMn", "space_group": "Imma", "property": "magnetic ground state among collinear orders", "method": {"name": "r²SCAN", "program": "dft", "known_error": "On metals of V to Ni other than oxides and halides in our tests, it told rightly whether a magnet has a net moment or is an antiferromagnet in 82 of 96, made strong magnets' net moments 14% too large on average, and gave moments to 13 of 22 that have no magnetic order. Its competing phases and elements may have used any of our builds. Put on one zero, their energies agreed within 0.13 meV per atom in nine of ten, but about one magnetic run in fifty ended in another state."}, "notes": ["The moments are spins alone, and a site's is that within a sphere whose radius is about 0.4 of its atom's shortest bond.", "Moments that are too large can reverse the polarisation's sign, as they do in iron.", "In our tests r²SCAN made most magnetic metals' net moments too large, a few by over half. A weak moment can be several times too large, and even a large one may not be real.", "r²SCAN's large moments on Mn made several metals' volumes over 5% too large in our tests."], "caution": "Some of these results are doubtful; see the notes after them.", "structure": {"cell": {"a": 5.392, "b": 5.388, "c": 7.537}, "sites": [["Zr", "4e", 0, 0.25, 0.6216], ["Ti", "4a", 0, 0, 0], ["Mn", "4c", 0.25, 0.25, 0.25]], "relaxed_in": "r²SCAN", "starting_structure": "a calculated one from the Alexandria database"}, "values": {"magnetic_order": "ferrimagnetic", "kind_of_order_is_decided_in_this_method": true, "net_moment_μB_per_formula_unit": 0.98, "magnetisation_T": 0.21, "site_moments_μB": {"Zr": -0.73, "Ti": -0.8, "Mn": 3.29}, "spin_polarisation_at_fermi_level_percent": -36, "list_of_orders": [{"order": "parallel spins on Mn with Zr and Ti opposed", "energy_meV_per_magnetic_atom": 0}, {"order": "spins opposed in none of the Mn–Mn pairs at 2.70 Å and 1/4 at 4.63 Å", "energy_meV_per_magnetic_atom": 73}, {"order": "spins opposed in all of the Mn–Mn pairs at 2.70 Å and all at 4.63 Å", "energy_meV_per_magnetic_atom": 102}, {"order": "spins opposed in all of the Mn–Mn pairs at 2.70 Å and half at 4.63 Å", "energy_meV_per_magnetic_atom": 108}]}, "ground_state": {"method": "r²SCAN", "program": "dft", "energy_above_hull_meV_per_atom": 10}, "notes_on_the_results": {"notes": ["By their coarse meshes of k-points, the list's energies can be several meV off.", "The polarisation is averaged over about 0.1 eV, and is negative since it favours the minority spin.", "This is the lowest state found from 16 collinear starts. The list's distances and energies, per Mn, are from rougher runs with fewer k-points, on the structure relaxed from parallel spins. With the two compared states relaxed and with the full k-points, the best other state whose large spins aren't parallel (spins opposed in all of the pairs at 2.70 Å and all at 4.63 Å) lies 74 meV per Mn higher. The list leaves out further states, from +128 up.", "The best other state, which lay at +102 meV per Mn in the rougher runs, has relaxed into a structure that differs from the ground state's by a strain of up to 3.1% and shifts of up to 0.03 Å. A start with parallel spins that is relaxed from there reaches no clearly lower form."]}}